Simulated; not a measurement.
{"formula": "CuInS2", "space_group": "R3m", "property": "spin–orbit splittings at the band edges", "method": {"name": "r²SCAN with spin–orbit coupling", "program": "dft", "known_error": "In our tests on 11 semiconductors with no atom heavier than tellurium, r²SCAN's split-off energies were typically 5% under the measured ones (in Carrier and Wei, arXiv:cond-mat/0403409), while its gaps are usually too narrow, and its spin splittings have had only one test against measurement (Sakano et al., arXiv:1205.3005)."}, "notes": ["The bands, and so the gap, were made self-consistent with spin–orbit coupling, with no atom moved.", "Coordinates of k are in the reciprocal axes of the conventional cell.", "The remaining notes are on the crystal's structure and ground state.", "r²SCAN puts Cu's and Ag's filled d levels too high, so such a compound's gap is typically 0.6 to 1.1 eV too narrow, and can close."], "caution": "Some of these results are doubtful; see the notes after them.", "values": {"r²SCAN_gap_without_the_coupling_eV": 0.42, "r²SCAN_gap_with_the_coupling_eV": 0.39, "valence_top_at": "zone-boundary point k = (0, 0, 1.5)", "conduction_bottom_at": "Γ", "valence_spin_splitting_meV": 0, "valence_spin_splitting_coefficient_α_eV_Å": "under 0.05", "conduction_spin_splitting_meV": 0, "conduction_spin_splitting_coefficient_α_eV_Å": 0.05}, "measured": ["Measured on CuInS2 (chalcopyrite, I-42d): band gap 1.55 eV (direct).", "Measured on CuInS2 (tetragonal, I-42d): band gap 1.5 eV (direct).", "Measured on CuInS2 (I-42d): band gap 1.5 eV (optical absorption and thermoreflectance)."], "structure": {"cell": {"a": 3.846, "c": 18.364}, "sites": [["Cu", "3a", 0, 0, 0], ["In", "3a", 0, 0, 0.1404], ["S", "3a", 0, 0, 0.3767], ["S", "3a", 0, 0, 0.8758]], "relaxed_in": "r²SCAN", "starting_structure": "a calculated one from the Alexandria database"}, "ground_state": {"method": "r²SCAN", "program": "dft", "energy_above_hull_meV_per_atom": 70, "magnetic_order": "none"}, "notes_on_the_results": {"notes": ["r²SCAN's gap with the coupling, 0.39 eV, is well under HSE06's with spin–orbit coupling, 1.07, which can make the spin splittings many times too large.", "Without the coupling, neither edge is a threefold level that lies clear of the other bands, so no split-off energy is given.", "Spins at the valence edge: the band's two branches lie within 1 meV of each other. Near the zone-boundary point k = (0, 0, 1.5) they have no splitting that is linear in k, or one with a coefficient under 0.05 eV Å. The fit gives about 0.019, which is too small to be resolved here.", "Spins at the conduction edge: the band's two branches lie within 1 meV of each other. Near Γ they part by 2αk, with a linear coefficient α of 0.05 eV Å across [0 0 1] and next to nothing along it. The spins circle round the point at right angles to k, in Rashba's pattern. Their component along any one axis makes up at most 50% of their squared length, with each direction of k weighted by its splitting squared. Rashba's pattern makes up 100% of the spins' squared length, with the same weights.", "The remaining notes are on the crystal's structure and ground state.", "The crystal lies 70 meV per atom above another structure of this formula, a measured one (COD 9009929) in space group I-42d."]}, "run_times": {"this_property": ["r²SCAN+SOC single point with band energies (4 atoms, 196 k-points, with a search for the band edges over many further k-points): 8 s on 16 vCPUs (AMD EPYC)."]}}